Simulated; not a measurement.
{"formula": "Sr4AlNbO8", "space_group": "P2_1/c", "property": "point defect", "of": {"defect": "Al vacancy"}, "method": {"name": "HSE06 supercell at one k-point, with the atoms held where r²SCAN left them after a search in PBEsol, and corrected for its size", "program": "VASP 6.6.1, with our DFT code for the band gap and the permittivities, and pydefect 0.10.1 for the correction"}, "notes": ["Charges from +3 to −3 were calculated, in a supercell of 112 atoms whose images lie 9.2 Å apart. There, at one mean-value k-point, away from Γ, VASP relaxed 58 defect structures with PBEsol, and then, with r²SCAN, the best at each charge that the defect held. A relaxation stops, often at its first step in the second functional, once it is predicted to gain under 4 meV more in the first or 8 meV in the second, and that gain is counted. One that runs out of steps may have up to 50 meV left. The size correction (after Kumagai and Oba) uses a static permittivity of 16 to 43 by axis.", "Only the nearest neighbours are listed, so longer bonds may be left out.", "In such a compound of Nb, HSE06's gap may be too wide as well as too narrow, and the levels' depths err with it.", "The remaining notes are on the crystal's structure and ground state.", "In a wide-gap oxide of Ti, V, Nb, Ta, Mo or W, the gap in r²SCAN is typically 0 to 15% below the measured edge of absorption, by our tests."], "caution": "Some of these results are doubtful; see the notes after them.", "values": {"host_band_gap_eV": 4.61, "stable_charges": null, "transition_levels": [{"charges": "+3/+1", "above_valence_band_eV": null, "below_conduction_band_eV": null}, {"charges": "+1/-1", "above_valence_band_eV": 1.76, "below_conduction_band_eV": 2.85}, {"charges": "-1/-3", "above_valence_band_eV": 2.07, "below_conduction_band_eV": 2.53}]}, "structure": {"cell": {"a": 7.175, "b": 5.821, "c": 19.715, "beta": 97.55}, "sites": [["Sr", "4e", 0.0019, 0.2499, 0.3651], ["Sr", "4e", 0.2115, 0.2205, 0.5463], ["Sr", "4e", 0.3611, 0.7162, 0.7906], ["Sr", "4e", 0.4738, 0.7516, 0.0966], ["Al", "4e", 0.2321, 0.7163, 0.4428], ["Nb", "4e", 0.1609, 0.2406, 0.7111], ["O", "4e", 0.0026, 0.5108, 0.7442], ["O", "4e", 0.049, 0.7099, 0.8747], ["O", "4e", 0.1604, 0.699, 0.0219], ["O", "4e", 0.2526, 0.0844, 0.9431], ["O", "4e", 0.2885, 0.0333, 0.1617], ["O", "4e", 0.2964, 0.5097, 0.1786], ["O", "4e", 0.3212, 0.2239, 0.2948], ["O", "4e", 0.439, 0.6589, 0.9216]], "relaxed_in": "r²SCAN", "starting_structure": "a calculated one from the Materials Project"}, "ground_state": {"method": "r²SCAN", "program": "our DFT code", "energy_above_hull_meV_per_atom": 5, "magnetic_order": "none"}, "notes_on_the_results": {"notes": ["VASP then ran HSE06 on seven of the defect's structures and on the perfect cell, with the atoms held. Those are the states that were stable in r²SCAN or might become so, and the hybrid hasn't tested any other charge. The valence-band top is the perfect cell's highest level, moved by r²SCAN's step from its k-point to the true top, and the gap of 4.6 eV is HSE06's by our DFT code.", "The study in r²SCAN has these doubts. At a charge of +3, but for the move of the valence-band top to HSE06's, holes are bound hardly more deeply than in the perfect crystal, if at all, and may lie on the host. So that charge isn't counted. Whether a charge more positive than +1 is stable isn't known, since that turns on an energy that this method can't give. The hybrid ran only on its structures, so a level beside a charge of +3 isn't settled here either.", "As the Fermi level rises through the gap, the defect's charge seems to go from +3 to +1, then −1, then −3. (+3/+1) isn't settled, and came out 1.25 eV above the valence-band top and 3.35 eV below the conduction-band bottom. It takes more than one electron at once (negative U), and there the charge +2 lies 0.11 eV higher. (+1/−1) lies 1.76 eV above the valence-band top and 2.85 eV below the conduction-band bottom. It takes more than one electron at once, but there the charge 0 lies 0.02 eV higher, so near that a negative U isn't shown. (−1/−3) lies 2.07 eV above the valence-band top and 2.53 eV below the conduction-band bottom. It takes more than one electron at once (negative U), and there the charge −2 lies 0.57 eV higher.", "Counting from the valence-band top, the study from r²SCAN's energies, in the same gap, has (+3/+1) at 1.28 eV; (+1/0) at 1.53 eV; (0/−1) at 1.84 eV; (−1/−3) at 2.01 eV. Not all of that study's levels are settled.", "At a charge of −3, one Sr atom nearby moves 1.4 Å towards the site, and then has 3 O at 2.38 to 2.43 Å. At a charge of −1, one O atom nearby moves 1.4 Å, and then has 1 O at 1.50 Å. At a charge of +1, one O atom nearby moves 2.0 Å, into the empty site, and then has 2 O at 1.47 Å. At a charge of +3, one O atom nearby moves 1.5 Å, and then has 1 O at 1.37 Å, while 2 other O atoms move 1.0 to 1.2 Å towards the site, and 4 atoms have between them formed 2 O–O bonds of 1.38 Å.", "At a charge of 0, HSE06 leaves a force of 1.5 eV/Å, net of any in the perfect cell, on an atom of a localised state that misses being stable by 0.02 eV, so that state might gain up to some tenths of an eV by relaxing.", "At a charge of +3 at least one starting structure didn't settle, or rearranged the whole cell, and is left out. At a charge of −1 or above, the vacancy's holes can bond the anions around it in many ways. So further starting structures brought those anions together, or moved one towards the empty site. The most promising new structures, if any, were also relaxed in r²SCAN, and count where it finds them clearly lower. A still lower one isn't ruled out."], "on_the_method": {"known_error": "This sort of defect wasn't checked systematically, but donors' levels deeper than 0.1 eV were 0.3 eV from measured ones on average, and anion vacancies' 0.5 eV."}}, "run_times": {"this_property": ["Our DFT code, r²SCAN single point (56 atoms, 12 k-points): 9 s on 16 vCPUs (AMD EPYC).", "Our DFT code, HSE06 single point with band energies (56 atoms, 8 k-points, bands at 1 k-point): 3.5 min on 32 vCPUs (Intel Xeon).", "Our DFT code, r²SCAN single point with band energies (56 atoms, 24 k-points, bands at 4 k-points): 17 s on 16 vCPUs (AMD EPYC).", "Our DFT code, r²SCAN DFPT Γ-point phonons, permittivity and Born charges with their ground state (56 atoms, 12 k-points, further k-points of its own for the field's response): 4.1 min on 16 vCPUs (AMD EPYC).", "pydefect, finite-size charge corrections, 65 runs: 2 to 5 s each on 4 vCPUs, summing to 3.2 min.", "Its runs, timed or not, include those on the perfect crystal, and the semilocal search for the defect's structures."]}}